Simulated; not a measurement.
{"formula": "TaRh2Pt", "space_group": "P4/mmm", "property": "plasma frequency and Fermi velocity", "method": {"name": "r²SCAN", "program": "The DFT code and BoltzTraP2 26.3.1", "known_error": "In our tests on 28 metals, its plasma frequencies missed the measured ones by 13% in the median and were mostly too high, most of all in the magnets Fe and FeSn, at 1.7 and 2.6 times the measured."}, "notes": ["BoltzTraP2 interpolated the bands from 320 irreducible k-points. The sums over the Fermi surface are at 300 K, without spin–orbit coupling. The plasma frequency is Drude's, unscreened. All electrons are taken to have one mean free path λ, which isn't calculated. Correlations that make electrons heavier are left out."], "values": {"plasma_frequency_eV": 4.66, "rms_fermi_velocity_1e5_m_per_s": 4.23, "resistivity_times_mean_free_path_1e-16_ohm_m2": 10.9, "lowest_plasma_frequency_eV": 4.5, "highest_plasma_frequency_eV": 4.75, "resistivity_times_mean_free_path_along_best_axis_1e-16_ohm_m2": 10.5, "resistivity_times_mean_free_path_along_worst_axis_1e-16_ohm_m2": 11.9}, "structure": {"cell": {"a": 3.927, "c": 3.832}, "sites": [["Ta", "1a", 0, 0, 0], ["Rh", "2e", 0, 0.5, 0.5], ["Pt", "1c", 0.5, 0.5, 0]], "relaxed_in": "r²SCAN", "starting_structure": "a calculated one from the Open Quantum Materials Database"}, "ground_state": {"method": "r²SCAN", "program": "dft", "energy_above_hull_meV_per_atom": 0, "magnetic_order": "none"}, "notes_on_the_results": {"notes": ["The plasma frequency is 4.75 eV in the ab plane and 4.50 along c, with a root mean square of 4.66. On their own k-mesh, these sums have 0.69 states per eV and atom at the Fermi level.", "The resistivity times λ is 10.5 × 10⁻¹⁶ Ω m² in the ab plane and 11.9 along c, with a harmonic mean of 10.9."]}, "run_times": {"this_property": ["r²SCAN single point with band energies, 3 runs (4 atoms, 686 k-points): from 8 s (bands at 128 k-points) to 13 s (bands at 320 k-points) on 4 vCPUs (AMD EPYC), summing to 30 s.", "BoltzTraP2, band interpolation and Boltzmann transport, 2 runs (4 atoms): 12 s (6 bands, 320 irreducible k-points) and 15 s (7 bands, 128 irreducible k-points) on 4 vCPUs (AMD EPYC).", "Together these used 3.8 vCPU-minutes."]}}